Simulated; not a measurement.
{"step": "CH2NH* → CH2N* + H*", "face": "IrAl(110)", "about": "Part of a network of reactions for the thermal atomic layer deposition of IrAl on itself. The slab was cut from the crystal at rev-vdW-DF2's lattice (a = 3.006 Å), and is 6.5 Å thick, with its lowest 50% of atoms held and Al and Ir outermost. In rev-vdW-DF2 it had the lowest surface energy, by only 1 to 3%, of 8 endings of 5 low-index faces that aren't polar, each in its smallest cell, at chemical potentials midway between those of the film's equilibria with its two neighbouring solids. In rev-vdW-DF2's tests of this slab with Cl, CO and an adatom, a finer k-mesh than the energies' moved an energy of adsorption by up to 0.04 eV (2.2%), a wider cell (where the site was the same) by 0.02 eV (1.0%), and more held layers by 0.08 eV (4.1%), where the percentages are of those energies' mean size.", "method": "Plane-wave PAW DFT in our DFT code. rev-vdW-DF2 made the structures and vibrations, from starts that learned potentials proposed, and r²SCAN+rVV10, optB88-vdW and RPBE are single points on those structures. optB88-vdW is close kin to rev-vdW-DF2, so their agreement shows little, and RPBE has no dispersion, so it binds large fragments too weakly. A star marks what is adsorbed. Each fragment is alone in its cell on a clean face, where a film that grows is crowded and rough. Energies are electronic, with no zero-point energy unless they say so. The slab is Al32Ir32, with its lowest 32 atoms held, in a cell of 1.02 nm² by 22.5 Å, with a dipole correction. Its k-mesh is 2×2 shifted for structures and 3×3 for energies, which are extrapolated from a Gaussian smearing of 0.2 eV. Each energy had a search for lower electronic states. rev-vdW-DF2's also tested for a magnet, and the other methods have spin only where it found one. Wavenumbers are with the slab held still, so by the reduced mass the stretch of a bond to one of its atoms is too low, by up to about half where that atom is much the lighter. Reactants and products are each at their lowest found, and apart, from runs that aren't among those timed here. Free molecules and solids were relaxed in rev-vdW-DF2 too, in cells and meshes of their own, and each method has one cutoff for them and the slab. Atoms count as bonded within 1.22 times the sum of their covalent radii plus 0.1 Å, and hollows of different stacking aren't told apart.", "search": "The learned potential PET-MAD began 18 scans and 40 guesses with the bonds half made, and refined the lowest, which it also tried at 24 other places. Another learned potential climbed from 32 copies of the lowest tops. DFT tried 4 of the lowest paths, and a lower one may exist. Moves between sites and conformers are taken to be faster than the step. One calculator jumped between all these structures, which is the likely cause of any warning on its trajectory's energy.", "known_errors": ["Against 15 barriers of small molecules on Ru, Rh, Ir and NiAl, derived from measurements (three are those of functionals that match molecular beams, one of them RPBE), the mean absolute error was 0.41 eV (46% of the mean size) in rev-vdW-DF2, 0.50 (55%) in r²SCAN+rVV10, 0.35 (39%) in optB88-vdW and 0.16 (18%) in RPBE. On average rev-vdW-DF2 put the 7 from the gas 0.56 eV (77%) too low, the 5 splittings on the surface 0.29 eV (31%) too low and the 3 recombinations 0.28 eV (22%) too high. In rev-vdW-DF2, 29 differences between them of over 0.2 eV (0.87 on average) were 58% off, and 86% had the right sign. So rev-vdW-DF2 missed our pass mark (0.2 eV and 25%, with differences under 50% off and 85% right in sign). RPBE met it. Trends between faces are barely tested. No measured case had a halogen, a precursor or a large ligand, or was on Mo or a silicide.", "A random 162 steps were searched again on PET-MAD alone, about three times as hard and from another seed. In rev-vdW-DF2 its top was over 0.1 eV lower (about 14% of a typical barrier) in 24, and that much higher in 11. Only 10 of the lower ones were converged saddles that lead to the products, and those were at most 0.5 eV lower.", "As a test of the program alone, VASP made r²SCAN+rVV10 single points on the same structures for 1099 steps of smaller fragments without spin. Its barriers differed from our DFT code's by a mean 0.004 eV (0.6% of their mean size), and by at most 0.03."], "outcome": "The top is a saddle that was converged on DFT's forces, with a negative curvature along its mode. DFT relaxations from its two sides gave the structures before and after it. Those could stop at 0.05 eV/Å, so either may be a shelf and no true minimum.", "top_above_the_reactants_eV": {"rev-vdW-DF2": 1.14, "r²SCAN+rVV10": 1.16, "optB88-vdW": 1.18, "RPBE": 1.14, "range": "0.04 eV, 3% of their mean size (0.04 eV without RPBE)"}, "top_above_the_free_molecule_eV": {"rev-vdW-DF2": -0.52, "r²SCAN+rVV10": -0.71, "optB88-vdW": -0.41, "RPBE": 0.31, "range": "1.02 eV, 209% of their mean size (0.30 eV without RPBE)", "signs": "differ, but only by RPBE's"}, "reaction_energy_eV": {"rev-vdW-DF2": -0.32, "r²SCAN+rVV10": -0.4, "optB88-vdW": -0.29, "RPBE": -0.25, "range": "0.15 eV, 48% of their mean size (0.11 eV without RPBE)", "signs": "agree"}, "rates": {"about": "By transition-state theory, at kT/h over the highest in free energy of the top and the two sides, with no tunnelling, diffusion or count of equivalent paths. Where two fragments meet, a constant is per site, and is to be multiplied by both coverages. The adsorbate's atoms vibrate harmonically on a rigid slab, with imaginary modes and those under 50 cm⁻¹ raised to that, which understates the entropy of what is loosely bound.", "°C": [200, 300, 400], "forward": {"rev-vdW-DF2_zero_point_change_to_the_top_eV": -0.2, "rev-vdW-DF2_prefactor_over_the_top_at_300_°C_per_s": "1.8e+13", "log10_rate_constant_per_s": {"rev-vdW-DF2": [3.1, 5.0, 6.3], "r²SCAN+rVV10": [2.9, 4.8, 6.1], "optB88-vdW": [2.7, 4.6, 5.9], "RPBE": [3.1, 4.9, 6.3], "range": [0.4, 0.4, 0.4], "range_without_RPBE": [0.4, 0.4, 0.4]}}, "backward": {"rev-vdW-DF2_zero_point_change_to_the_top_eV": -0.05, "rev-vdW-DF2_prefactor_over_the_top_at_300_°C_per_s": "4.1e+12", "log10_rate_constant_per_s": {"rev-vdW-DF2": [-2.4, 0.2, 2.1], "r²SCAN+rVV10": [-3.6, -0.7, 1.3], "optB88-vdW": [-2.6, 0.1, 2.0], "RPBE": [-1.7, 0.8, 2.6], "range": [1.9, 1.5, 1.3], "range_without_RPBE": [1.2, 0.9, 0.8]}}, "from_the_gas": {"about": "Of an ideal gas that is trapped at every collision, and then either leaves or takes this step, on 15 sites a nm².", "collisions_per_site_and_s_at_10_Pa": [15000.0, 14000.0, 13000.0], "log10_chance_per_collision": {"rev-vdW-DF2": [0.0, -0.1, -0.2], "r²SCAN+rVV10": [0.0, 0.0, 0.0], "optB88-vdW": [-0.1, -0.4, -0.8], "RPBE": [-7.0, -6.5, -6.1], "range": [7.0, 6.5, 6.1], "range_without_RPBE": [0.1, 0.4, 0.8]}}}, "in_rev-vdW-DF2": {"apart": {"CH2NH*": "C to 1 Ir; N to 1 Al and 1 Ir", "CH2N*": "C to 1 Ir; N to 1 Al and 2 Ir", "H*": "H to 1 Ir"}, "along_the_path": {"before": {"eV_against_the_top_on_the_structures_mesh": -0.96, "parting_N4–H5_Å": 1.03, "bonded": "C to 1 Ir; N to 1 Al and 1 Ir"}, "top": {"eV_against_the_top_on_the_structures_mesh": 0.0, "parting_N4–H5_Å": 1.35, "bonded": "C to 1 Ir; N to 2 Al and 1 Ir; H to 1 Al"}, "after": {"eV_against_the_top_on_the_structures_mesh": -1.42, "parting_N4–H5_Å": 2.51, "bonded": "C to 1 Ir; N to 2 Al and 1 Ir; H to 1 Ir"}}, "at_the_top": {"bonds_to_the_slab_Å": {"C1–Ir(s)": [2.2], "N4–Al(s)": [1.93, 2.5], "N4–Ir(s)": [2.14], "H5–Al(s)": [1.98]}, "own_bonds_Å": {"C1–H2": 1.1, "C1–H3": 1.09, "C1–N4": 1.38, "N4–H5": 1.35}, "bader_charge_e": -0.81, "bader_charges_e": {"C1": 0.33, "H2": 0.05, "H3": 0.06, "N4": -1.34, "H5": 0.1}, "work_function_eV": {"clean": 5.22, "with_it": 4.82}, "d_band_centre_of_the_bonded_atoms_when_clean_eV": -1.69, "largest_move_of_a_slab_atom_Å": 0.18, "wavenumbers_cm-1": "1508i 166 236 298 412 481 728 943 992 1063 1163 1195 1433 2979 3073", "structure_Å": "C1 0.00 0.00 1.99; H2 -0.13 -0.98 2.46; H3 0.65 0.71 2.51; N4 -1.06 0.51 1.28; H5 -1.75 1.66 1.12; Ir(s) 0.40 -0.11 -0.17; Al(s) -0.45 2.47 -0.14; Al(s) -2.37 -0.17 0.04"}}, "notes": ["No barrier was sought between the gas and its adsorbed state."], "run_times": ["a search for a fragment's poses with the learned potential PET-MAD (69 atoms): 126 s on 16 vCPUs (Intel Xeon).", "a search for a step's saddles with the learned potential PET-MAD (69 atoms): 875 s on 16 vCPUs (Intel Xeon).", "rev-vdW-DF2 search for a saddle and its ends in our DFT code, with the learned potential PET-MAD choosing the steps, 2 runs (69 atoms): 370 to 620 s each on 16 vCPUs (AMD EPYC).", "rev-vdW-DF2 relaxation of a slab in our DFT code (64 atoms): 18 s on 16 vCPUs (AMD EPYC).", "rev-vdW-DF2 single point on a slab in our DFT code, with a search for lower electronic states, 3 runs (64 to 69 atoms): 18 to 173 s each on 16 vCPUs (AMD EPYC).", "r²SCAN+rVV10 single point on a slab in our DFT code, with a search for lower electronic states, 2 runs (64 to 69 atoms): 67 to 99 s each on 16 vCPUs (AMD EPYC).", "optB88-vdW single point on a slab in our DFT code, with a search for lower electronic states, 2 runs (64 to 69 atoms): 24 to 33 s each on 16 vCPUs (AMD EPYC).", "RPBE single point on a slab in our DFT code, with a search for lower electronic states, 2 runs (64 to 69 atoms): 18 to 22 s each on 16 vCPUs (AMD EPYC).", "searches for saddles and their ends with a learned potential, and not DFT (69 atoms): 18 s on one shared H100.", "rev-vdW-DF2 force constants of an adsorbate by finite differences in our DFT code (69 atoms): 262 s on 16 vCPUs (AMD EPYC)."]}